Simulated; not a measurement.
{"formula": "LiCeAgSe3", "space_group": "P2_1/m", "property": "band gap", "method": {"name": "HSE06, without phonons or spin–orbit coupling, but for the values that name the coupling", "program": "dft", "known_error": "In our three tests on gaps that end in an empty f level, HSE06 without spin–orbit coupling lay 0 to 1.1 eV above the measured optical gap."}, "notes": ["The change that spin–orbit coupling makes to the gap is from HSE06 made self-consistent with it.", "Coordinates of k are in the reciprocal axes of the conventional cell.", "The remaining notes are on the crystal's structure and ground state.", "r²SCAN leaves the 4f electron of trivalent Ce at the Fermi level, which can make an insulator a metal. A partly filled 4f shell has several states in r²SCAN, and a calculation can end in one that is up to 0.1 eV per atom above the lowest."], "caution": "The crystal's structure or ground state is in some doubt; see the notes after the results.", "values": {"band_gap_eV": 0.81, "gap_type": "direct", "valence_top_at": "Γ", "conduction_bottom_at": "Γ", "least_direct_gap_eV": 0.81, "band_gap_with_spin_orbit_eV": 0.64, "least_direct_gap_with_spin_orbit_eV": 0.64}, "structure": {"cell": {"a": 7.497, "b": 3.981, "c": 9.338, "beta": 108.86}, "sites": [["Li", "2e", 0.1782, 0.25, 0.1275], ["Ag", "2e", 0.6213, 0.25, 0.5977], ["Ce", "2e", 0.7358, 0.25, 0.2501], ["Se", "2e", 0.0526, 0.25, 0.8393], ["Se", "2e", 0.2025, 0.25, 0.4992], ["Se", "2e", 0.5654, 0.25, 0.8646]], "relaxed_in": "r²SCAN", "starting_structure": "a calculated one from the Alexandria database"}, "ground_state": {"method": "r²SCAN", "program": "dft", "energy_above_hull_meV_per_atom": 57, "band_gap_eV": 0.24, "magnetic_order": "none"}, "notes_on_the_results": {"notes": ["The conduction bands are as low at the zone-boundary point k = (0.5, 0, −0.5), to within 0.01 eV.", "The remaining notes are on the crystal's structure and ground state.", "Its Ce comes out tetravalent, with no moment, which is doubtful in a compound without N, O, F or Cl: in our tests Ce was trivalent in all 30 such compounds that had a gap and a measured structure, though most of their formulas ask for that. So the real crystal, if it exists, may have moments on Ce, and then a narrower gap or none, whatever the method's usual error."]}, "run_times": {"this_property": ["HSE06 single point with band energies, 6 runs (12 atoms): from 56 s (18 k-points, bands at 7 k-points) to 7.7 min (70 k-points, bands at 7 k-points) on 16 vCPUs, summing to 23 min.", "HSE06 single point, 3 runs (12 atoms): from 30 s (18 k-points) to 3.5 min (70 k-points) on 16 vCPUs, summing to 5.6 min.", "r²SCAN+SOC single point with band energies (12 atoms, 48 k-points, with a search for the band edges over many further k-points): 17 s on 16 vCPUs (Intel Xeon).", "HSE06+SOC single point with band energies, 2 runs (12 atoms, 36 k-points): 7.8 min (bands at 1 k-point) and 13 min (bands at 5 k-points) on 32 vCPUs (Intel Xeon).", "Together these used 19 vCPU-hours."]}}